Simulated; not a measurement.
{"formula": "BaNdCuO2(BO3)", "space_group": "P4bm", "property": "altermagnetism and spin splitting", "method": {"name": "r²SCAN+U (U = 3 eV on Cu)", "program": "our DFT code", "known_error": "Its classing of a given order agreed with a second analysis for all 137 antiferromagnets in our tests, and r²SCAN overstated the largest splitting by 40% in the one metal that we set against photoemission (Yang et al., arXiv:2405.12575)."}, "notes": ["These values belong to the calculated collinear order, which may well not be the real one, and another order would have others.", "In the calculated order, spins are opposed in all of the Cu–Cu pairs at 3.91 Å and in none at 5.53 Å. The real crystal's pattern can be another.", "A mean splitting is over a k-mesh with points where symmetry allows no splitting, which in our tests made it typically 5% too low, and can hide most of a small one.", "The class leaves out the moments of the 4f electrons that are held in the core, and so holds only while those have no order of their own.", "The remaining notes are on the crystal's structure and ground state.", "Nd is calculated as trivalent, with its 4f electrons held in the core, so their moment and levels are left out. Its PAW file is pslibrary's, regenerated with an added f projector that was set by agreement with VASP.", "In our tests on ten oxides and oxychlorides of divalent Cu, the gap in r²SCAN with a U missed measured ones by 0.4 eV on average, and was from 1.0 too narrow to 0.4 too wide.", "r²SCAN+U can choose the wrong magnetic order, or give one to a crystal that really has none."], "values": {"is_altermagnet_without_4f_moments": true, "largest_spin_moment_within_a_sphere_without_4f_moments_μB": 0.6, "wave_type": "d", "mean_splitting_in_the_top_1_eV_of_filled_states_eV": 0.015, "mean_splitting_in_the_bottom_1_eV_of_empty_states_eV": 0.009, "largest_splitting_in_those_filled_states_eV": 0.119, "is_clearly_below_other_sorts_of_order": false, "best_other_order_less_best_altermagnet_meV_per_magnetic_atom": 0.0}, "structure": {"cell": {"a": 5.532, "c": 7.476}, "sites": [["Ba", "2a", 0, 0, 0], ["Nd", "2a", 0, 0, 0.4934], ["Cu", "2b", 0.5, 0, 0.2686], ["B", "2b", 0.5, 0, 0.7601], ["O", "2b", 0.5, 0, 0.9454], ["O", "4c", 0.1549, 0.6549, 0.6718], ["O", "4c", 0.2526, 0.7526, 0.2877]], "relaxed_in": "r²SCAN+U (U = 3 eV on Cu)", "starting_structure": "a calculated one from the Materials Project"}, "ground_state": {"method": "r²SCAN+U", "program": "our DFT code", "energy_above_hull_meV_per_atom": 0, "magnetic_order_without_4f_moments": "antiferromagnetic"}, "notes_on_the_results": {"notes": ["It is an altermagnet, of d-wave type. No translation or inversion takes one spin's atoms to the other's, but a fourfold rotation does. So the two spins' bands are split, with a sign that changes across two surfaces through Γ. Of the orders that were searched, the best that isn't an altermagnet lies within 0.5 meV per Cu of it, which is too close to rank. That compares the best order of each sort on the structure and k-points of the search's rougher runs, and so leaves out what each gains by relaxing. The two oppose about the same shares of the near pairs of spins, so a list of orders by those shares may show them as one. An order that alternates from cell to cell is no altermagnet. For each of the 5 distinct ways to double the cell, the one that is most like this order was also run, with no atom moved from this order's own relaxed structure. The lowest of those, which alternates across the (001) planes, lies within 0.5 meV per Cu of it, which is too close to rank. The energy that is given for the best other order counts the lowest of the doubled cells too.", "The splittings leave out spin–orbit coupling, and are between each band and the same band of the other spin at its k-point. The largest splitting found in the top 1 eV of the filled states is 0.12 eV, between −1.01 and −0.90 eV from the valence top, at a point near k = (0.17, 0.17, 0). Bands are paired in order of energy, which understates a splitting where they cross. Here k is in the reciprocal axes of the conventional cell."]}, "run_times": {"this_property": ["Our DFT code, r²SCAN+U single point, 6 runs (spin-polarised): from 25 s (18 atoms, 128 k-points) to 82 s (36 atoms, 64 k-points) on 16 vCPUs (AMD EPYC), summing to 5.1 min."]}}